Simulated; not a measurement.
{"formula": "C16H13N3S", "space_group": "P-1", "property": "orbital make-up of the electronic states", "method": {"name": "r²SCAN+rVV10, with Löwdin's projections of the states", "program": "our DFT code", "known_error": "In our tests on 61 crystals, our DFT code and VASP agreed within 0.05 eV on a centre and 1 point on a share nine times in ten, but another choice of orbitals often changes a share by 10 to 60% of itself, and typically moves a centre by 0.1 eV, or by 0.3 for an early metal's d and 0.7 for a metal's p."}, "notes": ["Our DFT code projects the states on free atoms' orbitals, made orthogonal by Löwdin's method, and our own script averages over energy, so counts and shares are approximate.", "A shell's centre is the mean energy of the middle 80% of its filled states, over all its element's atoms, and its marks are the means around their 10% and 90% points. Its count includes its share of the bonds, so a formally empty shell has one too.", "What a shell has below the lowest energy that is counted, as in the 2s bands of N, O and F, is left out, so its count can be short.", "Energies are from the valence-band top, and states are counted down to −12 eV. A shell may have gaps between its marks, so its centre is a mean and needn't be a level. Weight in a distant band can pull a mark far out, and the centre too.", "The shares of the highest filled and the lowest empty state are means over any states that are degenerate with them. Those within 0.3 eV can differ, since a flatter band nearby can outweigh that state.", "The rest of the states lies in shells that aren't named, such as most elements' outer s, or in no orbital, as between the atoms.", "The remaining notes are on the crystal's structure and ground state.", "In a crystal of molecules, the gap in r²SCAN+rVV10 was typically 35 to 45% narrower than by G₀W₀ in our tests."], "values": {"filled_shells": {"C 2p": {"electrons_per_atom": 2.7, "centre_eV": -5.03, "lower_mark_eV": -9.4, "upper_mark_eV": -1.5}, "H 1s": {"electrons_per_atom": 0.6, "centre_eV": -5.73, "lower_mark_eV": -9.7, "upper_mark_eV": -3.1}, "N 2p": {"electrons_per_atom": 3.7, "centre_eV": -4.27, "lower_mark_eV": -8.3, "upper_mark_eV": -1.4}, "S 3p": {"electrons_per_atom": 3.9, "centre_eV": -2.53, "lower_mark_eV": -6.1, "upper_mark_eV": -0.4}}, "shares_within_0.3_eV_of_the_valence_band_top_percent": {"C 2p": 54, "N 2p": 35, "S 3p": 6, "H 1s": 3, "the rest": 1}, "shares_within_0.3_eV_of_the_conduction_band_bottom_percent": {"C 2p": 77, "N 2p": 15, "S 3p": 3, "H 1s": 1, "the rest": 5}, "shares_of_the_highest_filled_state_percent": {"C 2p": 58, "N 2p": 31, "S 3p": 6, "H 1s": 4, "the rest": 1}, "shares_of_the_lowest_empty_state_percent": {"C 2p": 75, "N 2p": 16, "S 3p": 3, "H 1s": 1, "the rest": 5}}, "structure": {"cell": {"a": 8.438, "b": 8.98, "c": 10.701, "alpha": 60.58, "beta": 67.41, "gamma": 82.88}, "sites": [["C", "2i", 0.0231, 0.3305, 0.3328], ["C", "2i", 0.0404, 0.1974, 0.5886], ["C", "2i", 0.0681, 0.4692, 0.1807], ["C", "2i", 0.1073, 0.3156, 0.4295], ["C", "2i", 0.1149, 0.8997, 0.352], ["C", "2i", 0.1239, 0.7791, 0.6117], ["C", "2i", 0.1345, 0.1666, 0.692], ["C", "2i", 0.1934, 0.8913, 0.4496], ["C", "2i", 0.2682, 0.4252, 0.3572], ["C", "2i", 0.2438, 0.9189, 0.0594], ["C", "2i", 0.2953, 0.5194, 0.4203], ["C", "2i", 0.3537, 0.9825, 0.3877], ["C", "2i", 0.3982, 0.4347, 0.2232], ["C", "2i", 0.4486, 0.6192, 0.3522], ["C", "2i", 0.4224, 0.3745, 0.7793], ["C", "2i", 0.4485, 0.4664, 0.844], ["H", "2i", 0.0951, 0.2471, 0.7476], ["H", "2i", 0.1085, 0.033, 0.7832], ["H", "2i", 0.1446, 0.6942, 0.8213], ["H", "2i", 0.1303, 0.9137, 0.0365], ["H", "2i", 0.1958, 0.5149, 0.5231], ["H", "2i", 0.2729, 0.1918, 0.6271], ["H", "2i", 0.3073, 0.8429, 0.6651], ["H", "2i", 0.2739, 0.7899, 0.129], ["H", "2i", 0.3538, 0.9817, 0.9505], ["H", "2i", 0.3005, 0.3009, 0.8303], ["H", "2i", 0.3818, 0.3587, 0.1751], ["H", "2i", 0.3471, 0.4648, 0.9445], ["H", "2i", 0.4683, 0.6894, 0.4039], ["N", "2i", 0.0908, 0.5842, 0.0583], ["N", "2i", 0.1981, 0.77, 0.705], ["N", "2i", 0.4876, 0.0478, 0.3467], ["S", "2i", 0.2203, 0.0458, 0.1543]], "relaxed_in": "r²SCAN+rVV10", "starting_structure": "a measured one from the Crystallography Open Database"}, "ground_state": {"method": "r²SCAN+rVV10", "program": "our DFT code", "energy_above_hull_meV_per_atom": 222, "magnetic_order": "none"}, "notes_on_the_results": {"notes": ["The remaining notes are on the crystal's structure and ground state.", "Its volume ends 6% smaller than in the measured structure from which it began. The calculation leaves out thermal and zero-point expansion."]}, "run_times": {"this_property": ["Our DFT code, r²SCAN+rVV10 single point with density of states (66 atoms, 36 k-points, 7×7×7 k-mesh for the density of states): 5.7 min on 16 vCPUs (AMD EPYC)."]}}